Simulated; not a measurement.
{"formula": "CoMn2SiO4", "space_group": "Cm", "property": "lattice thermal conductivity", "of": {"temperature_K": 300}, "method": {"name": "the phonons' Boltzmann equation with three-phonon, four-phonon and isotope scattering but none by spins, and wave-like tunnelling between branches, on forces from r²SCAN+U", "program": "The DFT code, phono3py 4.13 and FourPhonon 1.3, with our own scripts for the force constants", "known_error": "In our test of r²SCAN near 300 K on 44 crystals that are bonded in three dimensions, it lay typically 13% above single crystals' measured values and 50% above polycrystals', and one in ten was off by a factor of 2. None of those was a metal or a magnet, or held hydrogen."}, "notes": ["The crystal is taken as perfectly ordered, and any mixing of its elements on one kind of site, as in a solid solution, would usually lower the conductivity, and greatly if their masses differ widely.", "The conductivity is a mean over directions, for the perfect lattice as it is at 0 K, whether or not that survives to this temperature.", "The force constants were fitted to the forces in 86 randomly displaced supercells, with Born charges found by perturbation theory with PBEsol+U, on the crystal as relaxed in that, with a U of 3.32 eV on Co and 3.9 eV on Mn.", "The forces are those of the antiferromagnetic state that was calculated, at 0 K. Heat that the spins carry is left out, and so is their scattering of phonons. That scattering would lower the lattice's part, above all where the spins are disordered. In our test at 300 K, MnF₂, MnO and MnTe, and NiO and Fe₂O₃ with a U, came out at 0.7 to 1.4 times their measured conductivities, but Cr₂O₃ at 3.4 times.", "The strongest bonds set the cubic forces' share, which says little of a loosely held atom.", "The carriers' medians are weighted by the heat that each mode carries, and that of the free path needn't be the product of the other two. These medians follow whichever modes still carry the heat, so more scattering can raise them.", "Branches are counted from the lowest at each wavevector.", "The phonons' mesh has 1,386 wavevectors, and a listed mode's share of the heat is that of all its equivalent wavevectors together. The modes nearest Γ also stand for the longer waves that the mesh misses, so their shares, and those of the lowest frequencies, depend on the mesh.", "Tunnelling between branches is in the conductivity, and is left out of the shares of the heat and of the medians.", "An element's sites are numbered in the order in which the structure lists them.", "The heat capacity and the diffusivity too are the vibrations' alone.", "Wavevectors q are in the reciprocal axes of the conventional cell.", "The remaining notes are on the crystal's structure and ground state.", "In our tests on oxides, the gap in r²SCAN with a U missed measured ones by 0.5 eV on average, and was about as often too wide as too narrow.", "r²SCAN+U can choose the wrong magnetic order, or give one to a crystal that really has none.", "With a U, an order of the d orbitals can distort a crystal far more than it really does."], "caution": "The crystal's structure or ground state is in some doubt; see the notes after the results.", "values": {"conductivity_W_per_m_K": 3.4, "conductivity_by_axis_W_per_m_K": {"a": 3.6, "b": 3.7, "c": 2.9}, "principal_conductivities_W_per_m_K": [2.8, 3.7, 3.7], "isotopically_pure_conductivity_W_per_m_K": 3.4, "conductivity_in_100_nm_grains_W_per_m_K": 2.6, "conductivity_by_axis_within_one_100_nm_grain_W_per_m_K": {"a": 2.7, "b": 2.9, "c": 2.1}, "frequency_below_which_heat_is_carried_in_100_nm_grains_cm-1": {"50%": 67, "90%": 182}, "percent_of_heat_by_the_lowest_three_branches_in_100_nm_grains": 74, "lattice_thermal_diffusivity_mm2_per_s": 1.3, "isochoric_heat_capacity_MJ_per_m3_K": 2.6, "heat_carriers": {"median_free_path_nm": 17, "median_speed_km_per_s": 2.8, "median_lifetime_ps": 5.6, "percent_of_heat_capacity_that_carries_half_the_heat": 1.0}, "frequency_below_which_heat_is_carried_cm-1": {"50%": 57, "90%": 164}, "percent_of_heat_by_frequency_cm-1": {"0 to 25": 17, "25 to 50": 24, "50 to 75": 26, "75 to 100": 11, "100 to 125": 4, "125 to 150": 5, "150 to 175": 4, "175 to 200": 2, "200 to 225": 2, "over 225": 4}, "percent_of_heat_by_branch": {"1": 33, "2": 30, "3": 18, "4": 3, "5": 3, "6": 3, "7 to 24": 11}, "modes_that_carry_the_most_heat": [{"branch": 1, "at": "q = (1/7, 0, −1/11)", "equivalent_wavevectors": 2, "frequency_cm-1": 19, "speed_km_per_s": 4.3, "lifetime_ps": 40, "percent_of_heat": 2.8}, {"branch": 2, "at": "q = (0, 1/9, 0)", "equivalent_wavevectors": 2, "frequency_cm-1": 19, "speed_km_per_s": 3.5, "lifetime_ps": 75, "percent_of_heat": 2.5}, {"branch": 3, "at": "q = (0, 1/9, 1/11)", "equivalent_wavevectors": 4, "frequency_cm-1": 51, "speed_km_per_s": 5.3, "lifetime_ps": 12, "percent_of_heat": 2.1}, {"branch": 2, "at": "q = (1/7, 0, −1/11)", "equivalent_wavevectors": 2, "frequency_cm-1": 23, "speed_km_per_s": 3.3, "lifetime_ps": 52, "percent_of_heat": 2.1}, {"branch": 2, "at": "q = (0, 0, 1/11)", "equivalent_wavevectors": 2, "frequency_cm-1": 23, "speed_km_per_s": 3.6, "lifetime_ps": 37, "percent_of_heat": 1.9}, {"branch": 3, "at": "q = (1/7, 1/9, 0)", "equivalent_wavevectors": 4, "frequency_cm-1": 57, "speed_km_per_s": 5.2, "lifetime_ps": 10, "percent_of_heat": 1.8}, {"branch": 3, "at": "q = (1/7, 0, −1/11)", "equivalent_wavevectors": 2, "frequency_cm-1": 40, "speed_km_per_s": 5.7, "lifetime_ps": 13, "percent_of_heat": 1.7}, {"branch": 1, "at": "q = (1/7, 1/9, −1/11)", "equivalent_wavevectors": 4, "frequency_cm-1": 20, "speed_km_per_s": 3.1, "lifetime_ps": 26, "percent_of_heat": 1.6}], "heat_capacity_weighted_anharmonic_linewidth_percent_of_frequency": 3.4, "cubic_forces_at_classical_thermal_displacements_percent_of_harmonic": 17, "four_phonon_percent_of_heat_carrying_phonons_scattering": 13, "tunnelling_percent_of_conductivity": 8}, "structure": {"cell": {"a": 7.141, "b": 6.861, "c": 5.102, "beta": 128.57}, "sites": [["Co", "2a", 0, 0, 0], ["Mn", "4b", 0.0754, 0.2159, 0.6561], ["Si", "2a", 0.5806, 0, 0.1504], ["O", "2a", 0.5943, 0, 0.4814], ["O", "2a", 0.8579, 0, 0.2771], ["O", "4b", 0.4464, 0.1927, 0.9133]], "relaxed_in": "r²SCAN+U (U = 2.3 eV on Co and 1.7 eV on Mn)", "starting_structure": "a calculated one from the Alexandria database"}, "ground_state": {"method": "r²SCAN+U", "program": "dft", "energy_above_hull_meV_per_atom": 372, "magnetic_order": "antiferromagnetic"}, "notes_on_the_results": {"notes": ["The direction of the lowest principal value lies 17° from c.", "The conductivity would be 14% higher without four-phonon scattering, and unchanged in the relaxation-time approximation.", "Our own correction for the longest sound waves, which phono3py's mesh samples poorly, gives 12% of the conductivity.", "The grains' walls are taken to scatter every phonon. The conductivity in grains includes 0.29 W/(m K) of tunnelling, which was calculated again with the walls' scattering added to the modes' widths. The values by axis within one grain include tunnelling.", "Tunnelling isn't calculated again for the mean values without four-phonon scattering and with one isotope of each element, but is held at 0.29 W/(m K).", "By the fitted force constants, the lowest optical mode at Γ is 114 cm⁻¹, with 74% of its kinetic energy on Co and 18% on Mn; and the lowest mode of the waves that double the cell, at q = (1/2, 1/2, 1/2), is 45 cm⁻¹, with 55% of its kinetic energy on Mn, 27% on O (12% on O3) and 14% on Si. A mode can be low because its atoms are heavy, so these shares needn't show which atom is held most loosely.", "A separate calculation of its harmonic spectrum, by frozen waves, found no imaginary mode at its own wavevectors.", "The remaining notes are on the crystal's structure and ground state.", "The crystal's relaxation began in space group Fmm2 with 8 atoms in the primitive cell, and didn't keep that symmetry.", "The lowest calculated mixture of competing phases rests on the fitted energy of Co, with which that metal's compounds are usually off by 0.1 eV for each of its atoms, and seldom by over 0.3. Alloys and other metal-rich compounds of Co are left out in r²SCAN+U, and one of them might lower the mixture.", "The pattern of the opposed spins is in doubt, since the order that was lowest in rougher runs seems to lack a change of structure by which the ground state gained.", "Against the structure on which the magnetic orders were first compared, the lowest one's relaxation strains the crystal by up to 5.1% and shifts atoms by up to 0.46 Å."]}, "run_times": {"this_property": ["Drawing of randomly displaced supercells: 2 s on 4 vCPUs (AMD EPYC).", "r²SCAN+U single point, 90 runs (spin-polarised): from 20 s (48 atoms, 2×2×2 k-mesh) to 2.0 min (80 atoms, 18 k-points) on 16 vCPUs, summing to 89 min.", "PBEsol+U single point, 4 runs (16 atoms, spin-polarised): from 8 s (30 k-points, light settings) to 18 s (48 k-points) on 4 vCPUs, summing to 46 s.", "PBEsol+U single point, 2 runs (16 atoms, spin-polarised): 20 s (196 k-points) and 30 s (240 k-points) on 16 vCPUs (AMD EPYC).", "PBEsol+U search for the lowest filling of the orbitals, 2 runs (16 atoms, 16 k-points, spin-polarised, light settings): 6 to 31 s each on 4 vCPUs (Intel Xeon).", "PBEsol+U relaxation (16 atoms, 100 k-points, spin-polarised, 7 steps): 26 s on 16 vCPUs (AMD EPYC).", "PBEsol+U single point with band energies, 3 runs (16 atoms, 196 k-points, spin-polarised): from 15 s (bands at 27 k-points) to 35 s (bands at 188 k-points) on 16 vCPUs (AMD EPYC), summing to 66 s.", "PBEsol+U DFPT permittivity and Born charges with their ground state (16 atoms, 196 k-points, further k-points of its own for the field's response, spin-polarised): 4.5 min on 16 vCPUs (AMD EPYC).", "phono3py and FourPhonon, phonon Boltzmann transport with three-phonon scattering and randomly sampled four-phonon processes, after a fit of force constants to given forces (8 atoms, 1,386 three-phonon q-points): 6.7 min on 16 vCPUs (AMD EPYC).", "Together these used 27 vCPU-hours."]}}